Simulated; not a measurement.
{"formula": "Cs2RbGe2Br7", "space_group": "C2/m", "property": "Bader charges", "method": {"name": "r²SCAN+rVV10, with Bader's analysis of the density", "program": "our DFT code", "known_error": "In our tests on over 100 crystals, our DFT code's and VASP's mean charges of an element differed by 0.01 e in the median, and by about 0.3 e at most, in perchlorates, where our DFT code's match a calculation with all the electrons."}, "notes": ["Sites are numbered by element in the order of the structure's list, and are given only where an element's atoms differ by 0.05 e or more.", "A Bader charge is not an oxidation state: in a salt it's usually smaller, and in an alloy it also counts how the atoms share the space.", "Our own script averages the atoms' charges, and gives any maximum of the density on a bond between two like atoms of a non-metal or metalloid to those atoms.", "The remaining notes are on the crystal's structure and ground state.", "The gap of a halide in r²SCAN+rVV10 is typically 25 to 35% too narrow, by our tests."], "structure": {"cell": {"a": 7.816, "b": 7.761, "c": 14.751, "beta": 104.49}, "sites": [["Cs", "4i", 0.179, 0, 0.3608], ["Rb", "2a", 0, 0, 0], ["Ge", "4i", 0.388, 0, 0.8049], ["Br", "2b", 0, 0.5, 0], ["Br", "4i", 0.3012, 0, 0.611], ["Br", "8j", 0.1673, 0.2425, 0.8144]], "relaxed_in": "r²SCAN+rVV10", "starting_structure": "a calculated one from the Alexandria database"}, "values": {"mean_charges_e": {"Cs": 0.86, "Rb": 0.89, "Ge": 0.98, "Br": -0.65}, "charges_of_unlike_sites_e": {"Br1": -0.65, "Br2": -0.72, "Br3": -0.62}, "mean_basin_volumes_Å3": {"Cs": 40.0, "Rb": 31.2, "Ge": 17.1, "Br": 39.4}}, "ground_state": {"method": "r²SCAN+rVV10", "program": "our DFT code", "energy_above_hull_meV_per_atom": 22, "magnetic_order": "none"}, "notes_on_the_results": {"notes": ["The basins leave out 3% of the cell, where the density is under 0.001 electrons per bohr³."]}, "run_times": {"this_property": ["Our DFT code, r²SCAN+rVV10 single point with Bader charges (12 atoms, 96 k-points): 12 s on 16 vCPUs (Intel Xeon)."]}}